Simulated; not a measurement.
{"formula": "PtZnGa", "space_group": "P4/nmm", "property": "optical response and colour of a metal", "method": {"name": "r²SCAN", "program": "dft", "known_error": "In our tests on 21 metals, its reflectance near 633 nm missed the measured one by 4 percentage points in the median, but by 19 to 28 in copper, TiN and AuAl₂, and in an earlier test by 38 in VN."}, "notes": ["The spectrum is that of independent particles, without local fields or spin–orbit coupling. The free electrons' damping isn't calculated, but taken as 0.1 eV. The transitions between bands are smeared by 0.1 eV, and their lifetimes, which would smooth peaks and dips, are left out.", "A reflectance is a flat surface's at normal incidence, and the colour is that of its mirror reflection in daylight. They and ε are means over polarisations. The film is free-standing and has that mean ε, and the sunlight is AM1.5G. The sphere is far smaller than the wavelength, and a value for a range is a mean over photon energy.", "The lowest plasmon is taken as the first energy at which ε₁ rises through zero with an ε₂ under 2, or under 5 if that zero is sharp. The strongest peak of energy loss can lie far higher. Over 8 eV ε₁ often grazes zero, so the plasmon can be many eV wide, and another zero could have counted. Its energy hasn't been tested against measurement."], "structure": {"origin_choice": 2, "cell": {"a": 4.192, "c": 5.899}, "sites": [["Pt", "2c", 0.25, 0.25, 0.2602], ["Zn", "2a", 0.75, 0.25, 0], ["Ga", "2b", 0.75, 0.25, 0.5]], "relaxed_in": "r²SCAN", "starting_structure": "a calculated one from the Alexandria database"}, "values": {"unscreened_plasma_energy_of_free_electrons_eV": 7.85, "least_unscreened_plasma_energy_over_polarisations_eV": 7.45, "polarisation_of_plasmon_and_onset": "none, as they are those of the mean ε", "lowest_plasmon_eV": 14.69, "interband_onset_eV": null, "reflectance_percent": {"450 nm": 65, "550 nm": 80, "633 nm": 84, "650 nm": 84}, "permittivity_at_633_nm": {"ε1": -21, "ε2": 9.9}, "interband_ε2": {"0.5 eV": 28, "0.75 eV": 36, "1 eV": 37, "1.25 eV": 32, "1.5 eV": 23, "2 eV": 8.4, "3 eV": 5.1, "5 eV": 5.6}, "plasmonic_quality_−ε1/ε2_at_633_nm": 2.1, "colour_CIELAB": {"L*": 91, "a*": -1, "b*": 12, "C*": 12}, "sunlight_absorbed_by_an_opaque_piece_percent": 21, "daylight_through_a_10_nm_film_percent": 36, "width_of_hyperbolic_range_eV": 0.0, "absorption_of_a_small_sphere_in_water_um2_per_um3": {"400 to 700 nm": 26, "700 to 1350 nm": 2.2}, "mean_interband_ε2_from_800_to_2500_nm": 32}, "ground_state": {"method": "r²SCAN", "program": "dft", "energy_above_hull_meV_per_atom": 44, "magnetic_order": "none"}, "notes_on_the_results": {"notes": ["The free electrons' plasma energy is 7.85 eV (8.0 across c and 7.5 along c). The mean ε₁ first rises through zero at 7.44 eV, but with an ε₂ of 2.7 that is too damped to count as a plasmon. With such a loss a zero counts only if its width is under a fifth of its energy, and this one's width is 4.80 eV. The lowest zero that is sharp, or has little loss, is the plasmon at 14.69 eV.", "Up to 8 eV, the mean ε₂ of the transitions between bands has local peaks of 37 at 0.9 eV and 8.6 at 4.2 eV. It is already over 1 at 0.3 eV, the lowest energy that is looked at, so no onset is given. A clear window, in which it stays under 1 just above the plasmon, is looked for only where the plasmon lies under 5 eV.", "Between 0.5 and 5 eV, a small sphere of it in water absorbs with its most prominent peak at 2.99 eV, where its cross-section for each volume is 61 μm² per μm³ and ε is −3.7 + 5.1i. By 5 eV that cross-section has risen further, to 94. The sphere's plasmon needs ε₁ near −3.5 and a small ε₂.", "From 7.27 eV to 7.64 eV, ε₁ is negative for one polarisation and positive for another. But to count as hyperbolic it has to be larger in size than ε₂ in both, and no such range is 0.05 eV wide. Within that stretch it comes nearest at 7.39 eV, where ε is −0.22 + 2.7i across c and 0.22 + 2.7i along c.", "The remaining notes are on the crystal's structure and ground state.", "Another structure of this formula, one from Alexandria in space group P4_2/mmc, lies 9 meV per atom below the crystal."]}, "run_times": {"this_property": ["r²SCAN single point with independent-particle optics (6 atoms, 576 k-points, 88 bands, k·p interpolation between the k-points): 87 s on 4 vCPUs (Intel Xeon)."]}}